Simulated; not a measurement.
{"formula": "Nb2Rh2GaBi", "space_group": "I-42d", "property": "refractive index and optical absorption", "method": {"name": "r²SCAN by independent particles, moved to HSE06's gap, without excitons, local fields, phonons or spin–orbit coupling", "program": "dft", "known_error": "In our tests on 54 crystals with direct gaps over 1.2 eV, it missed the refractive index measured below the gap by 3% on average, while Abbe numbers were about a quarter too high, and absorption near the edge was often only half the measured."}, "notes": ["If p, d or f levels of Bi form a band edge, spin–orbit coupling mixes them, which can brighten a weak or forbidden transition, though not one that parity forbids, and can shrink the spread between polarisations.", "The onsets share the error of HSE06's gap. In our tests on 13 compounds of Ru, Rh or Os without moments, to which it gave under 2.3 eV, HSE06's gap was always wider than the measured one, by 0.35 eV on average.", "The remaining notes are on the crystal's structure and ground state.", "In an intermetallic compound, boride, carbide or silicide of a transition metal, the gap in r²SCAN can be too wide as well as too narrow."], "structure": {"cell": {"a": 6.135, "c": 12.218}, "sites": [["Nb", "8c", 0, 0, 0.2425], ["Rh", "8d", 0.2362, 0.25, 0.125], ["Ga", "4a", 0, 0, 0], ["Bi", "4b", 0, 0, 0.5]], "relaxed_in": "r²SCAN", "starting_structure": "a calculated one from the Open Quantum Materials Database"}, "values": {"refractive_index_at_long_wavelengths": 4.54, "electronic_permittivity": 20.6, "refractive_index_at_589_nm": 6.26, "refractive_index_at_589_nm_by_polarisation": {"across c": 6.43, "along c": 5.92}, "birefringence_at_long_wavelengths": 0.002, "birefringence_at_589_nm": 0.509, "abbe_number": null, "onset_of_direct_absorption_at_1_per_μm_eV": 1.36, "onset_above_band_gap_eV": 0.3, "onset_of_direct_absorption_at_10_per_μm_eV": 1.87, "direct_absorption_at_589_nm_per_μm": 37, "efficiency_of_an_ideal_solar_cell_0.5_μm_thick_by_direct_absorption_percent": 24.8}, "ground_state": {"method": "r²SCAN", "program": "dft", "energy_above_hull_meV_per_atom": 49, "magnetic_order": "none"}, "notes_on_the_results": {"notes": ["Every transition is moved up by 0.39 eV, which makes the least direct gap 1.06 eV, as in HSE06. That is also its band gap.", "The transition across r²SCAN's least direct gap, at Γ, is weak: its Kane energy 2|p|²/m is 0.37 eV, as a mean over polarisations (0.55 across c and 0.00 along c). That is summed over the 2 transitions within about 0.03 eV of the lowest. The first transition at that point whose mean Kane energy is 1 eV or more lies 0.69 eV higher.", "Direct absorption that is under 1 per μm, but can still matter in a thick piece, begins at the least direct gap of 1.06 eV.", "Some polarisation reaches 1 per μm at 1.35 eV, and at 1.53 eV all of them do, a spread of 0.18 eV. By axis, it is first reached at 1.35 eV across c and 1.53 eV along c.", "Up to 8 eV, the mean ε₂, smoothed by 0.1 eV, has peaks of 43 at 2.7 eV and 19 at 5.1 eV.", "Light of 589 nm lies above the direct gap, so the index there is the real part of a complex one, which we haven't tested and which can change fast with the wavelength. The mean index doesn't rise from 656 nm to 486, where it is 6.19 and 6.13, so it has no Abbe number.", "Sunlight (AM1.5G) offers 45.2 mA/cm² above the band gap of 1.06 eV, of which a film 500 nm thick on a mirror, with no reflection at its front, absorbs 35.4. With only the radiative loss of a perfect absorber with that gap, a film's efficiency would be 24.8%."]}, "run_times": {"this_property": ["HSE06 single point with band energies (12 atoms, 75 k-points, bands at 7 k-points): 47 s on 16 vCPUs (AMD EPYC).", "r²SCAN single point with independent-particle optics (12 atoms, 147 k-points, 174 bands, k·p interpolation between the k-points): 2.0 min on 4 vCPUs (AMD EPYC).", "r²SCAN single point with independent-particle optics (12 atoms, 147 k-points, 1 k-point for the optics, 58 empty bands): 38 s on 4 vCPUs (AMD EPYC).", "Together these used 23 vCPU-minutes."]}}